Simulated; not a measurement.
{"formula": "Th2BeC2", "space_group": "I4/mmm", "property": "electric field gradients and quadrupole couplings", "method": {"name": "r²SCAN", "program": "dft", "known_error": "In our tests on 74 crystals, 83 quadrupole couplings of various elements lay typically 10% from the measured ones, and within 25% four times in five, though small ones can be far off."}, "notes": ["The gradients are for atoms at rest. Vzz is the tensor's principal value of largest size. A coupling is the size of eQVzz/h, for the isotope's tabulated quadrupole moment Q (Stone, IAEA, INDC(NDS)-0833, 2021).", "Spin–orbit coupling is left out, which can move the gradients at and beside Th. In our tests it moved some heavy elements' by next to nothing, and Bi's in Bi₂Se₃ by over half.", "We haven't compared a gradient at Th with measurement, so the known error doesn't cover it."], "caution": "Some of these results are doubtful; see the notes after them.", "values": {"sites": {"Th": {"Vzz_1e21_V_per_m2": 66.1, "asymmetry": 0.0, "isotope": "229Th", "quadrupole_coupling_size_MHz": 4971, "highest_NQR_line_MHz": 1491}, "Be": {"Vzz_1e21_V_per_m2": -1.07, "asymmetry": 0.0, "Vzz_axis": "along c (towards a neighbouring C)", "isotope": "9Be", "quadrupole_coupling_size_MHz": 1.37, "highest_NQR_line_MHz": 0.684}, "C": {"Vzz_1e21_V_per_m2": 0.09, "asymmetry": 0.0}}}, "structure": {"cell": {"a": 3.82, "c": 11.723}, "sites": [["Th", "4e", 0, 0, 0.3555], ["Be", "2a", 0, 0, 0], ["C", "4e", 0, 0, 0.1492]], "relaxed_in": "r²SCAN", "starting_structure": "a calculated one, made by putting other elements into a structure from the Materials Project or the Crystallography Open Database and relaxing it with the learned potential PET-OMat"}, "ground_state": {"method": "r²SCAN", "program": "dft", "energy_above_hull_meV_per_atom": 0, "magnetic_order": "none"}, "notes_on_the_results": {"notes": ["At Th and C, a coarser mesh of k-points may change the gradient by up to a quarter, or by 0.04 × 10²¹ V/m² where it is small."]}, "run_times": {"this_property": ["r²SCAN single point with electric field gradients, 2 runs (5 atoms): 15 s (2,304 k-points) and 23 s (4,608 k-points) on 4 vCPUs (Intel Xeon)."]}}